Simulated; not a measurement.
{"formula": "YPuO4", "space_group": "P4/mmm", "property": "magnetic ordering temperature, exchange couplings and magnons", "method": {"name": "r²SCAN+U (U = 1 eV on Pu) fit to collinear orders' energies, with a classical Monte Carlo", "program": "The DFT code and UppASD 6.0.2", "known_error": "Our tests had too few crystals with such spins to give its error."}, "notes": ["These values belong to the calculated collinear order, which may well not be the real one, and another order would have others.", "The couplings are from the energies of collinear orders, with the relaxed crystal held. 18 runs were made, in cells of up to 24 atoms. The k-meshes have 60 to 147 points.", "The Curie–Weiss temperature is much rougher than an ordering temperature, and can have the wrong sign where couplings compete.", "With the same couplings, quantum spins S would have mean-field and Curie–Weiss temperatures (S + 1)/S times as large as these classical ones.", "With a U the couplings and magnons may still be too strong. Classical spins order too low, which can hide that in the temperature.", "The remaining notes are on the crystal's structure and ground state.", "r²SCAN+U can choose the wrong magnetic order, or give one to a crystal that really has none."], "caution": "Some of these results are doubtful; see the notes after them.", "structure": {"cell": {"a": 3.749, "c": 5.341}, "sites": [["Y", "1a", 0, 0, 0], ["Pu", "1d", 0.5, 0.5, 0.5], ["O", "4i", 0, 0.5, 0.2619]], "relaxed_in": "r²SCAN+U (U = 1 eV on Pu)", "starting_structure": "a calculated one, made by putting other elements into a structure from the Materials Project or the Crystallography Open Database and relaxing it with the learned potential PET-OMat"}, "values": {"curie_temperature_K": null}, "ground_state": {"method": "r²SCAN+U", "program": "dft", "energy_above_hull_meV_per_atom": 41, "magnetic_order": "ferromagnetic", "kind_of_order_is_decided_in_this_method": false}, "notes_on_the_results": {"notes": ["Because of the f moments of Pu, none of the figures below is given as a value.", "They are fitted to E = −Σ J e·e over pairs of unit vectors, so a positive J favours parallel spins. There are 6 couplings, out to 7.5 Å, which take in those of longer bonds. The fit misses the energies by 0.02 meV per spin, where those energies span 29 meV per spin. The spins are Pu 3.0 μB, by the orders' net moments. Spin–orbit coupling is left out, and the functional describes the f moments of Pu badly, so what follows may be far from the truth.", "The chief couplings in meV, each with the first atom's number of such neighbours: Pu–Pu +6.93 (4 at 3.75 Å), −0.91 (4 at 5.30 Å), −0.64 (2 at 5.34 Å), +0.11 (8 at 6.53 Å), +0.30 (4 at 7.50 Å), +0.02 (8 at 7.53 Å).", "All of one atom's couplings add up to: Pu +25.0 meV.", "Cooled in UppASD, the model ends in another collinear order, 0.26 meV per spin below this order. That gain is 2.1% of the cooled state's energy. In that state the Pu–Pu pairs at 5.34 Å that are parallel in this order have a mean cosine of −1.00, and the Pu–Pu pairs at 6.53 Å that are parallel in this order have a mean cosine of −1.00.", "In a classical Monte Carlo (UppASD) the cooled state orders at 50 K, against 99 K in mean field. That state isn't the collinear order that was calculated. The Curie–Weiss temperature is +97 K for these classical spins.", "The remaining notes are on the crystal's structure and ground state.", "The crystal lies 41 meV per atom above another structure of this formula, one from OQMD in space group R-3m.", "The ground state's moments on plutonium are the spins alone, without the orbital moments that spin–orbit coupling brings. The real moments on plutonium, and their order, may be quite different, or they may vanish.", "The magnetic order is undecided, since the lowest states are too close to rank with confidence.", "The gap depends on the order: in r²SCAN+U and on the same k-points, another state, with opposed spins and no net moment, has a gap that is 0.17 eV wider."]}, "run_times": {"this_property": ["r²SCAN+U single point, 12 runs (spin-polarised): from 12 s (12 atoms, 147 k-points) to 45 s (24 atoms, 60 k-points) on 4 vCPUs (AMD EPYC), summing to 3.9 min.", "r²SCAN+U single point, 6 runs (24 atoms, 64 k-points, spin-polarised): 13 to 92 s each on 16 vCPUs, summing to 3.3 min.", "UppASD, classical Heisenberg Monte Carlo temperature scan with the model's ground state (1 spin and 15 couplings per cell, supercells of some thousands of spins): 40 s on 16 vCPUs (AMD EPYC).", "Together these used 79 vCPU-minutes."]}}